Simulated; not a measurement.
{"material": "amorphous Hf₇₆Al₁₉Nb₅ oxide", "family": "amorphous high-κ oxides", "design": {"base": "Hf", "second": "Nb", "second_percent": 5, "third": "Al", "third_percent": 19, "fourth": null, "fourth_percent": 0, "nitrogen": 0}, "nominal_atomic_percent": {"Al": 6.48, "Hf": 25.94, "Nb": 1.71, "O": 65.87}, "method": "One cell of this glass, which learned potentials quenched from the melt and DFT then relaxed. One cell's values scatter about the glass's. Springs kept the hot anions from pairing. So fast a quench leaves more disorder than a real glass has, and the composition may really crystallise or unmix. VASP then calculated the cells in r²SCAN+rVV10 at one k-point, without spin. A cell counts as relaxed if no force is over 0.15 eV/Å. A learned potential proposes how the ions follow a strain or a field, and directions in which it slides are pinned. That can leave one cell's modulus a fifth too high. The moduli are Voigt's averages, an upper bound. Neighbours are counted within 1.32 times the cation's usual distance to its three nearest anions, and their means are over the cations. The mean bond length averages each kind of bond's median. The formation energy is from the elements' crystals and molecules, whose runs had their own cutoff and k-meshes, with no correction. The electrons' responses are plain r²SCAN's. The spectrum is of independent electrons on a finer mesh, with the empty bands raised by HSE06's shift. Tauc's line is fitted where α is 30,000 to 200,000 per cm, and no gap is given where it ends well below the cells' lowest transitions. The index is at 633 nm, from ε∞ in a finite field, with that spectrum's dispersion.", "check_against_measurements": {"summary": "Against measurements on dense films and bulk glasses of oxides and oxynitrides, this method's mean error, and its root-mean-square error in a change, were: density 1% low and 5% (45 cases); Young's modulus 18% low and 21% (29 cases); index 1% high and 3% (34 cases); dielectric constant κ 3% low and 37% (76 cases); Tauc gap 13% low and 23% (31 cases, and 1 with no value). Over amorphous materials of all sorts, they were 1% high and 2% for 50 bond lengths, and 1% high and 13% for 53 coordination numbers. No formation energy or thermal conductivity was compared.", "properties": {"density": {"bar": "met", "least_change_taken_as_resolved": "12%"}, "Young's modulus": {"bar": "missed, with an error in a change of 21% (23% among films), against a bar of 11% and 64% for predicting no change", "least_change_taken_as_resolved": "26%"}, "refractive index": {"bar": "missed, with an error in a change of 4.1% among films, against a bar of 3.5% and 19% for predicting no change", "least_change_taken_as_resolved": "7%"}, "dielectric constant κ": {"bar": "missed, with an error in a change of 37% (45% among films), against a bar of 15% and 90% for predicting no change", "least_change_taken_as_resolved": "57%"}, "Tauc gap": {"bar": "missed, with an error in a change of 23%, against a bar of 9% and 39% for predicting no change", "least_change_taken_as_resolved": "26%"}, "mean bond length": {"bar": "missed, with an error in a change of 2.7% among films, against a bar of 2% and 22% for predicting no change", "least_change_taken_as_resolved": "4%"}, "mean coordination number": {"bar": "missed, with an error in a change of 13% (15% among films), against a bar of 10% and 69% for predicting no change", "least_change_taken_as_resolved": "17%"}}}, "atoms_in_the_cell": {"Al": 6, "Hf": 25, "Nb": 2, "O": 64}, "density_g_per_cm3": 7.688, "youngs_modulus_gpa": 129.823, "mean_coordination": 5.667, "mean_bond_length_angstrom": 2.038, "formation_energy_ev_per_atom": -3.565, "bulk_modulus_gpa": 117.257, "shear_modulus_gpa": 49.345, "failures": [], "structure_from_the_learned_potential": {"cubic_cell_side_angstrom": 10.78, "positions_angstrom": {"Al": [[9.226, 1.917, 6.683], [0.905, 7.752, 5.123], [6.376, 0.337, 5.938], [0.982, 9.151, 3.111], [5.227, 2.128, 8.58], [7.943, 8.32, 10.33]], "Hf": [[9.729, 5.165, 10.152], [9.073, 9.661, 5.698], [6.675, 7.663, 6.535], [8.985, 10.311, 2.094], [7.31, 4.064, 1.328], [1.147, 4.94, 7.066], [5.56, 0.963, 1.021], [10.276, 7.566, 8.044], [5.07, 4.873, 6.761], [3.98, 8.934, 1.662], [8.165, 0.983, 9.836], [0.819, 10.41, 10.618], [3.466, 7.556, 7.246], [0.313, 5.507, 2.487], [1.479, 10.528, 7.076], [5.623, 2.992, 4.036], [7.298, 7.653, 2.967], [3.866, 5.019, 1.493], [2.054, 2.565, 9.808], [8.193, 4.84, 4.476], [0.037, 2.247, 4.357], [1.848, 7.366, 10.336], [10.317, 2.462, 1.164], [2.904, 4.232, 4.487], [4.655, 10.193, 8.856]], "Nb": [[6.072, 5.779, 9.486], [3.22, 0.574, 4.002]], "O": [[7.536, 5.745, 2.517], [0.385, 8.632, 9.644], [2.907, 9.43, 8.326], [0.489, 3.387, 2.739], [2.275, 5.201, 2.817], [2.226, 8.509, 6.012], [0.973, 7.372, 3.367], [5.456, 8.044, 2.604], [9.073, 7.131, 9.65], [0.187, 6.695, 6.26], [9.291, 3.212, 5.48], [6.85, 5.958, 7.711], [3.019, 0.352, 5.848], [1.341, 1.418, 0.667], [4.677, 4.733, 3.384], [7.845, 9.835, 9.466], [8.251, 8.441, 1.289], [6.415, 7.438, 10.141], [5.639, 2.77, 1.837], [9.756, 0.459, 0.223], [3.447, 2.426, 3.567], [5.501, 3.786, 8.401], [4.94, 6.811, 5.977], [7.545, 3.339, 3.305], [8.461, 9.278, 3.733], [0.515, 6.224, 0.468], [6.81, 9.453, 5.677], [7.481, 6.798, 4.843], [4.365, 0.107, 2.357], [2.058, 3.656, 8.18], [5.623, 0.742, 7.497], [6.565, 4.184, 5.547], [0.134, 3.418, 10.228], [4.262, 3.372, 5.731], [3.748, 1.391, 9.226], [8.635, 8.108, 6.955], [1.415, 0.834, 3.761], [9.662, 1.278, 2.921], [4.902, 9.904, 0.031], [1.818, 6.784, 8.4], [10.766, 1.091, 6.159], [0.079, 9.31, 4.656], [3.436, 6.918, 0.841], [8.144, 0.694, 5.995], [4.392, 6.089, 8.581], [10.339, 5.375, 8.266], [8.821, 1.987, 8.333], [0.098, 9.628, 1.727], [2.346, 9.176, 0.399], [7.247, 0.2, 1.395], [7.769, 4.804, 10.121], [2.872, 5.598, 6.143], [1.182, 3.688, 5.396], [3.02, 3.775, 0.275], [9.523, 4.531, 1.37], [10.607, 9.438, 7.187], [5.244, 8.62, 7.775], [2.71, 9.431, 3.236], [8.332, 2.476, 0.544], [9.965, 5.532, 4.034], [5.619, 5.011, 0.482], [6.188, 1.488, 9.921], [1.172, 0.672, 8.858], [5.498, 1.062, 4.624]]}}, "structure_relaxed_by_dft": {"cubic_cell_side_angstrom": 10.801, "positions_angstrom": {"Al": [[9.238, 1.923, 6.699], [0.909, 7.765, 5.135], [6.389, 0.341, 5.953], [0.981, 9.153, 3.107], [5.225, 2.127, 8.599], [7.949, 8.329, 10.36]], "Hf": [[9.754, 5.181, 10.18], [9.108, 9.703, 5.715], [6.698, 7.685, 6.567], [8.999, 10.336, 2.101], [7.326, 4.08, 1.334], [1.149, 4.949, 7.068], [5.564, 0.962, 1.024], [10.291, 7.58, 8.059], [5.097, 4.885, 6.777], [3.978, 8.955, 1.666], [8.168, 0.987, 9.872], [0.806, 10.422, 10.638], [3.48, 7.569, 7.264], [0.306, 5.506, 2.483], [1.5, 10.528, 7.089], [5.641, 2.999, 4.038], [7.315, 7.683, 2.984], [3.858, 5.031, 1.492], [2.041, 2.557, 9.818], [8.197, 4.874, 4.477], [0.021, 2.259, 4.363], [1.849, 7.39, 10.357], [10.336, 2.457, 1.161], [2.923, 4.259, 4.499], [4.67, 10.213, 8.875]], "Nb": [[6.086, 5.772, 9.51], [3.226, 0.583, 4.004]], "O": [[7.556, 5.773, 2.522], [0.384, 8.651, 9.653], [2.919, 9.441, 8.351], [0.474, 3.388, 2.738], [2.268, 5.179, 2.807], [2.229, 8.52, 6.032], [0.979, 7.374, 3.373], [5.473, 8.08, 2.604], [9.09, 7.148, 9.676], [0.198, 6.704, 6.275], [9.312, 3.227, 5.501], [6.87, 5.959, 7.726], [3.028, 0.346, 5.858], [1.336, 1.415, 0.661], [4.683, 4.736, 3.374], [7.856, 9.851, 9.501], [8.261, 8.466, 1.299], [6.43, 7.439, 10.161], [5.667, 2.764, 1.849], [9.767, 0.461, 0.235], [3.465, 2.435, 3.581], [5.511, 3.788, 8.426], [4.965, 6.818, 6.003], [7.57, 3.364, 3.304], [8.479, 9.31, 3.752], [0.516, 6.244, 0.467], [6.825, 9.476, 5.701], [7.494, 6.827, 4.857], [4.373, 0.107, 2.369], [2.039, 3.644, 8.182], [5.627, 0.746, 7.509], [6.583, 4.198, 5.547], [0.138, 3.428, 10.253], [4.288, 3.393, 5.728], [3.746, 1.389, 9.245], [8.662, 8.132, 6.962], [1.419, 0.853, 3.786], [9.684, 1.277, 2.929], [4.893, 9.927, 0.041], [1.842, 6.795, 8.42], [10.758, 1.065, 6.157], [0.082, 9.318, 4.656], [3.439, 6.937, 0.84], [8.147, 0.713, 6.01], [4.406, 6.1, 8.591], [10.385, 5.402, 8.301], [8.85, 1.974, 8.359], [0.091, 9.649, 1.734], [2.334, 9.196, 0.416], [7.275, 0.224, 1.364], [7.783, 4.817, 10.143], [2.887, 5.605, 6.161], [1.197, 3.695, 5.392], [3.022, 3.786, 0.254], [9.535, 4.539, 1.368], [10.65, 9.437, 7.184], [5.26, 8.638, 7.796], [2.707, 9.451, 3.235], [8.352, 2.494, 0.534], [9.989, 5.537, 4.041], [5.626, 5.018, 0.493], [6.187, 1.485, 9.94], [1.178, 0.662, 8.874], [5.518, 1.069, 4.634]]}}, "run_times": ["melt and quench on the learned potential PET-MAD-S 1.6 (with VASP's single points, to correct its pressure), 6 runs (97 to 100 atoms): 3,635 to 7,437 s each on 4 vCPUs (AMD EPYC, Intel Xeon).", "r²SCAN+rVV10 relaxation in VASP, 6 runs (97 to 100 atoms): 281 to 765 s each on 16 vCPUs (AMD EPYC, Intel Xeon).", "r²SCAN response to a field in VASP, 4 runs (97 to 100 atoms): 1,140 to 2,340 s each on 16 vCPUs (AMD EPYC, Intel Xeon).", "r²SCAN+rVV10 force constants in VASP, 4 runs (97 to 100 atoms): 478 to 1,006 s each on 16 vCPUs (AMD EPYC, Intel Xeon).", "r²SCAN+rVV10 elastic constants in VASP, 6 runs (97 to 100 atoms): 783 to 1,612 s each on 16 vCPUs (AMD EPYC, Intel Xeon).", "HSE06 levels in VASP, 4 runs (97 to 100 atoms): 208 to 294 s each on 16 vCPUs (AMD EPYC).", "r²SCAN optical spectrum in VASP, 4 runs (97 to 100 atoms): 586 to 1,017 s each on 16 vCPUs (AMD EPYC, Intel Xeon)."]}